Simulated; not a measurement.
{"formula": "LaNi4Ag", "space_group": "F-43m", "property": "magnetic ordering temperature, exchange couplings and magnons", "method": {"name": "r²SCAN linear response, with a classical Monte Carlo", "program": "The DFT code and UppASD 6.0.2"}, "notes": ["The spins are turned slightly, with all the electrons free to relax, and the energy is mapped on E = −Σ J e·e over pairs of unit vectors, so a positive J favours parallel spins.", "The Curie–Weiss temperature is much rougher than an ordering temperature, and can have the wrong sign where couplings compete.", "A coupling's neighbours are the number of such pairs that an atom of its first site has, on average."], "caution": "Some of these results are doubtful; see the notes after them.", "structure": {"cell": {"a": 7.081}, "sites": [["La", "4a", 0, 0, 0], ["Ni", "16e", 0.6238, 0.6238, 0.6238], ["Ag", "4c", 0.25, 0.25, 0.25]], "relaxed_in": "r²SCAN", "starting_structure": "a calculated one from the Alexandria database"}, "values": {"curie_temperature_K": 227, "mean_field_temperature_K": 287, "curie_weiss_temperature_K": 287, "model_keeps_the_order": true, "magnon_bandwidth_meV": 549, "spin_wave_stiffness_meV_Å2": 655, "exchange_stiffness_pJ_per_m": 4.4, "mean_spins_with_what_they_induce_μB": {"Ni": 0.37}, "chief_couplings": [{"pair": "Ni–Ni", "distance_Å": 2.48, "neighbours": 3, "J_meV": 9.4}, {"pair": "Ni–Ni", "distance_Å": 2.53, "neighbours": 3, "J_meV": 8.3}, {"pair": "Ni–Ni", "distance_Å": 4.34, "neighbours": 12, "J_meV": 1.4}, {"pair": "Ni–Ni", "distance_Å": 5.01, "neighbours": 6, "J_meV": -0.7}, {"pair": "Ni–Ni", "distance_Å": 5.01, "neighbours": 6, "J_meV": 0.5}, {"pair": "Ni–Ni", "distance_Å": 5.61, "neighbours": 6, "J_meV": 0.31}, {"pair": "Ni–Ni", "distance_Å": 6.6, "neighbours": 12, "J_meV": 0.32}]}, "ground_state": {"method": "r²SCAN", "program": "dft", "energy_above_hull_meV_per_atom": 89, "magnetic_order": "ferromagnetic"}, "notes_on_the_results": {"notes": ["In this calculation it is a metal. The moment on La (0.12 μB) counts as induced, and not as a spin. Induced moments are by Hirshfeld's partitioning.", "All of one atom's couplings add up to: Ni +74.2 meV. The model fades them out between 12 and 24 Å, and each sum is of the faded ones, though the chief couplings are given whole.", "In the model this order is stable against every small turn, so no spiral, canting or other order lies lower.", "Moments this small change their size as they turn, which the model leaves out, so the temperatures may be wrong by a factor of two or more.", "The magnons are from linear spin-wave theory without anisotropy. The higher magnons would be broadened by the electrons' spin flips. The model holds these small moments at a fixed size, so its magnons may be far off.", "The response is on a k-mesh of 1,024 points, with a smearing of 0.1 eV.", "A metal's distant couplings converge slowly. In our test on 142 metals of up to 16 atoms, by the force theorem, a k-mesh 1.5 times as fine, with the couplings faded out by 36 Å, changed the mean-field temperature by a median 1%. It changed those stiffnesses and magnon speeds that we would give as values by a median 3%, and one in ten by over 14%, and it reversed the order's stability against small turns in 9 of the metals.", "The remaining notes are on the crystal's structure and ground state.", "DFT often gives a metal weak moments that the real one lacks, so this one's may not be real."]}, "run_times": {"this_property": ["r²SCAN single point (6 atoms, 6×6×6 k-mesh, spin-polarised, light settings): 9 s on 4 vCPUs (Intel Xeon).", "r²SCAN single point with exchange couplings (6 atoms, 1,024 k-points, spin-polarised): 8.9 min on 4 vCPUs (Intel Xeon).", "UppASD, classical Heisenberg Monte Carlo temperature scan with the model's ground state and spin waves (4 spins and 5,176 couplings per cell, supercells of some thousands of spins): 7.0 min on 4 vCPUs (AMD EPYC).", "Together these used 64 vCPU-minutes."]}}